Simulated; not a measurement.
{"formula": "K6HgF8", "space_group": "R-3", "property": "Bader charges", "method": {"name": "r²SCAN, with Bader's analysis of the density", "program": "our DFT code", "known_error": "In our tests on over 100 crystals, our DFT code's and VASP's mean charges of an element differed by 0.01 e in the median, and by about 0.3 e at most, in perchlorates, where our DFT code's match a calculation with all the electrons."}, "notes": ["Sites are numbered by element in the order of the structure's list, and are given only where an element's atoms differ by 0.05 e or more.", "A Bader charge is not an oxidation state: in a salt it's usually smaller, and in an alloy it also counts how the atoms share the space.", "Our own script averages the atoms' charges, and gives any maximum of the density on a bond between two like atoms of a non-metal or metalloid to those atoms.", "The values leave out spin–orbit coupling.", "The remaining notes are on the crystal's structure and ground state.", "The gap of a halide in r²SCAN is typically 25 to 35% too narrow, by our tests."], "values": {"mean_charges_e": {"K": 0.88, "Hg": 1.25, "F": -0.82}, "charges_of_unlike_sites_e": {"F1": -0.87, "F2": -0.8}, "mean_basin_volumes_Å3": {"K": 18.7, "Hg": 17.5, "F": 16.6}}, "structure": {"cell": {"a": 7.698, "c": 15.709}, "sites": [["K", "18f", 0.0182, 0.4072, 0.9174], ["Hg", "3a", 0, 0, 0], ["F", "6c", 0, 0, 0.3395], ["F", "18f", 0.01, 0.2522, 0.0846]], "relaxed_in": "r²SCAN", "starting_structure": "a calculated one from the Alexandria database"}, "ground_state": {"method": "r²SCAN", "program": "our DFT code", "energy_above_hull_meV_per_atom": 36, "magnetic_order": "none"}, "notes_on_the_results": {"notes": ["The basins leave out 2% of the cell, where the density is under 0.001 electrons per bohr³."]}, "run_times": {"this_property": ["Our DFT code, r²SCAN single point with Bader charges (15 atoms, 162 k-points): 18 s on 4 vCPUs (Intel Xeon)."]}}